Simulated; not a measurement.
{"title": "On bare CoO(100), one Co atom takes 1 HCOO", "sort": "removal by an acid", "process": "A model of a step in thermal atomic layer etching. Materials and reagents are varied systematically, so this pair needn't be a known or workable etch.", "surface": "bare CoO(100). The reacting atom is one of the top Co atoms, chosen for its low coordination. It starts with 5 O as neighbours.", "notation": "Each energy is that of its equation's right side less the left, so it's negative where energy is released. What isn't in square brackets is a gas.", "series": [{"series": "On oxides, a metal atom takes 1 HCOO", "what_changes": "the surface", "here": "bare CoO(100)"}, {"series": "On the (100) face of a rock-salt oxide, a metal atom takes 1 HCOO", "what_changes": "the compound", "here": "CoO"}, {"series": "On bare CoO(100), one Co atom takes 1 of an anionic ligand", "what_changes": "the ligand", "here": "HCOO"}, {"series": "On bare CoO(100), one Co atom takes one HCOO after another", "what_changes": "their number", "here": 1}], "method": {"slab": "The slab was cut from the crystal, at r²SCAN+rVV10's lattice, as a stoichiometric and nonpolar one whose ending the learned potential PET-MAD chose. Both its sides were relaxed in r²SCAN+rVV10 before its lowest atoms were held. Its ions start in high spin, in an antiferromagnetic order. The searches for lower electronic states keep that order, and no Hubbard U is used. For this record DFT relaxed all but the 32 held atoms of the slab's 128 (Co₆₄O₆₄), in a periodic cell of 11.94 by 12.27 Å at 76° (1.42 nm²) that is 25 Å high.", "dft": "Plane-wave PAW DFT in our DFT code, with a cutoff of 570 eV (around which the plane waves fade out), the Γ point alone, Gaussian smearing of 0.02 eV and a dipole correction. Each gas is one molecule in a box, at the same cutoff. Structures were converged on r²SCAN+rVV10's own forces, to 0.03 eV/Å unless a doubt says otherwise, by our optimiser, in which a learned potential only chooses the next point. Each energy is then a single point with a search for lower electronic states, magnetic ones included. The values in HSE06-D3(BJ), rev-vdW-DF2 and RPBE are such single points on r²SCAN+rVV10's structures, and not those methods' own minima or saddles. RPBE has no dispersion term, so can put a state that dispersion binds, as it does a large adsorbed molecule, far too high.", "search": "Each changed surface was searched with the potential PET-MAD-S 1.6, learned from r²SCAN without spin, with D3(BJ) added, in 432 relaxations from random starts, short hot dynamics, ligands placed anew, hops of anions and hops of protons. That potential was shown Mg in place of Co, and Zn for the reacting atom. The lowest forms were then annealed and ranked again by a second learned potential, for further starts. Only forms in which every ligand is whole and bonded to the reacting atom, and no other metal atom has moved by over 1.6 Å, were counted. Those counts include a deeper search, from new starts and with more moves of anions, for the surface with 1 HCOO on its Co atom and 1 H on its O atoms. Molecules' shapes and spins were searched with the learned potential OrbMol-v2. DFT relaxed the lowest one or few of each, and its own lowest is given. A lower form may exist."}, "known_errors": ["This sort missed our check against whether acetylacetone etches oxide powders continuously, a little or not at all, which tests only an order. Over 9 cases, the energy of an atom's whole removal from one flat face in r²SCAN+rVV10 put 7 of 20 like pairs (35%) in the measured order, where the mark was 75% and chance gives 50%. So these energies alone don't tell which oxides an acid etches. No other acid was tested. Split afterwards, 4 of 6 pairs of one valence were right, but only 3 of the other 14. The likely reason is that these energies lack the entropy of the gas that is used up, and so favour a metal that takes more ligands.", "A search with twice the effort and another seed led DFT to a form of one of the changed surfaces over 0.1 eV lower in 11 of 46 repeated cases (by up to 1.33 eV). Those repeats were made without any deeper search. On halides, slabs with 1.5 to 2.1 times the atoms changed 12 cases' energies by 0.076 eV on average (2.1% of their mean size), and by at most 0.22. VASP, on the same structures and where it found the same total moments, changed 26 cases' energies by 0.035 eV on average (1.3% of their mean size), and by at most 0.18. A finer k-mesh changed 24 cases' energies by 0.007 eV on average (0.2% of their mean size), and by at most 0.08.", "With two or more ligands on the atom, one search alone can miss a far lower form. ", "Molecules and crystals passed our check of the changes between like cases, against measured or tabulated enthalpies, which include the vibrations that these energies lack. r²SCAN+rVV10's mean errors, with their shares of the enthalpies' mean size, were 0.17 eV (5%) for 19 sublimations of halides, 0.10 eV (9%) for 13 gaseous dimers and adducts, 0.31 eV (33%) for 9 gas reactions that each exchange two to four F for Cl (half of it from InF₃ alone) and 0.33 eV (35%) for 4 reactions that form gaseous acetylacetonates. In the first two groups its values mostly lie above the enthalpies. On r²SCAN+rVV10's structures the four shares were 4, 8, 50 and 52% in HSE06-D3(BJ); 11, 10, 39 and 46% in rev-vdW-DF2; 43, 42, 41 and 53% in RPBE; 4, 5, 35 and 24% in ωB97M-V.", "Energies are electronic ones, extrapolated to no smearing, with no zero-point, thermal or entropy terms and no spin–orbit coupling. They hold for this slab and coverage, and the slab's size wasn't varied for this case.", "These are differences between minima. No barrier was calculated, nor any decomposition of the ligands, and each gas is the one written molecule, though some would condense or form larger ones."], "values": [{"quantity": "energy to take up the last ligand from its acid", "definition": "[the starting surface] + HCOOH → [the surface with 1 HCOO on its Co atom and 1 H on its O atoms]", "eV": {"r²SCAN+rVV10": -1.59, "HSE06-D3(BJ)": -1.48, "rev-vdW-DF2": -1.39, "RPBE": -0.55}, "agreement": "The 3 methods with dispersion agree on the sign, and span 0.20 eV, or 13% of r²SCAN+rVV10's value. RPBE, without dispersion, has the same sign as r²SCAN+rVV10."}], "notes": ["In rev-vdW-DF2 a slab has next to no gap where r²SCAN+rVV10 gives it one, so those values are less sure.", "HSE06-D3(BJ)'s values are less sure, since the program warned of the starting surface and the surface with 1 HCOO on its Co atom and 1 H on its O atoms (dispersion reference change).", "D3's coefficients for Co switch near these structures, by a step of about 0.08 eV for each such atom, so HSE06-D3(BJ)'s values, and any that build on them, are less sure."], "states": {"about": "All of these are r²SCAN+rVV10's, unless a key names another method. An atom's number is its place in the cell, and a bonded neighbour is any atom within about 1.3 times the sum of the covalent radii. Atoms' moments are Hirshfeld's. A slab's gap and edges are those of the whole thin slab at its k-points, surface states and underside included, so they aren't the material's own. The dipole is the whole cell's, and is positive where its positive end is on top. Numbers differ from state to state. Positions are those of the reacting atom, its ligands and their bonded neighbours, or of the atoms around a vacancy, with the vacuum along +z.", "each": [{"state": "the starting surface", "formula": "Co₆₄O₆₄", "bonded_neighbours_Å": {"Co55": "O103 2.09, O106 2.09, O81 2.10, O108 2.12, O105 2.12"}, "bonds_that_tie_it_to_the_surface_Å": {"Co55": [2.09, 2.09, 2.1, 2.12, 2.12]}, "bader_charges_e": {"Co55": 1.3}, "moments_muB": {"cell": 0.0, "Co55": 2.58, "sizes on the other Co": "2.53 to 2.58"}, "gap_eV": {"r²SCAN+rVV10": 1.05, "HSE06-D3(BJ)": 3.11}, "band_edges_from_the_vacuum_eV": {"r²SCAN+rVV10": {"highest_filled": -4.02, "lowest_empty": -2.96}, "HSE06-D3(BJ)": {"highest_filled": -5.07, "lowest_empty": -1.96}}, "dipole_e_Å": -0.01, "positions_Å": "Co55 2.99 6.04 12.30; O81 2.99 5.98 10.21; O103 1.49 7.51 12.33; O105 1.49 4.53 12.33; O106 4.48 7.51 12.33; O108 4.48 4.53 12.33"}, {"state": "the surface with 1 HCOO on its Co atom and 1 H on its O atoms", "formula": "Co₆₄CH₂O₆₆", "other_starts_relaxed_by_dft_lie_higher_by_eV": [0.01, 0.01, 0.01], "bonded_neighbours_Å": {"Co55": "O129 2.01, O108 2.06, O81 2.12, O105 2.13, O106 2.20", "H133": "O103 0.97"}, "bonds_that_tie_it_to_the_surface_Å": {"Co55": [2.06, 2.12, 2.13, 2.2]}, "ligands'_bonds_to_metal_atoms_Å": ["HCOO: O129–Co55 2.01, O131–Co56 2.02"], "rise_from_its_starting_place_Å": 0.13, "bader_charges_e": {"Co55": 1.34, "O129": -1.26, "O131": -1.26, "sum over the ligands": -0.76}, "moments_muB": {"cell": 0.0, "Co55": 2.58, "sizes on the other Co": "2.53 to 2.58"}, "gap_eV": {"r²SCAN+rVV10": 1.05, "HSE06-D3(BJ)": 3.15}, "band_edges_from_the_vacuum_eV": {"r²SCAN+rVV10": {"highest_filled": -4.13, "lowest_empty": -3.07}, "HSE06-D3(BJ)": {"highest_filled": -5.24, "lowest_empty": -2.09}}, "dipole_e_Å": -0.1, "positions_Å": "Co55 3.07 5.91 12.43; Co56 3.05 9.09 12.43; O81 2.95 6.01 10.32; O103 1.18 7.51 12.55; O105 1.48 4.49 12.34; O106 4.57 7.51 12.24; O108 4.53 4.47 12.31; O129 3.10 6.35 14.40; C130 3.24 7.48 14.93; O131 3.06 8.60 14.39; H132 3.52 7.49 15.99; H133 1.54 7.53 13.45"}, {"state": "HCOOH", "formula": "CH₂O₂", "bonded_neighbours_Å": {"H1": "O2 0.97"}, "bader_charges_e": {"H1": 0.59, "O4": -1.21}}]}, "run_times": ["r²SCAN+rVV10 relaxation in our DFT code, with the learned potential PET-MAD choosing the steps, 5 runs (128 to 133 atoms): 1,036 to 3,875 s each on 16 vCPUs (AMD EPYC, Intel Xeon).", "r²SCAN+rVV10 single point in our DFT code, with a search for lower electronic states, 5 runs (128 to 133 atoms): 737 to 2,940 s each on 16 vCPUs (AMD EPYC, Intel Xeon).", "search for low forms with the learned potential PET-MAD and D3(BJ), 4 runs (129 to 133 atoms): 1,170 to 2,428 s each on 16 vCPUs (AMD EPYC, Intel Xeon).", "search for low forms with the learned potential PET-MAD and D3(BJ) (128 atoms): 2,340 s on 32 vCPUs (AMD EPYC).", "rev-vdW-DF2 single point in our DFT code, with a search for lower electronic states, 2 runs (128 to 133 atoms): 273 to 688 s each on 16 vCPUs (AMD EPYC, Intel Xeon).", "RPBE single point in our DFT code, with a search for lower electronic states, 2 runs (128 to 133 atoms): 683 to 866 s each on 16 vCPUs (AMD EPYC).", "HSE06-D3(BJ) single point in our DFT code, with a search for lower electronic states (128 atoms): 78 s on one H200.", "anneals by molecular dynamics, and relaxations with a learned potential, and not DFT (133 atoms): 131 s on one shared H100.", "HSE06-D3(BJ) single point in our DFT code, with a search for lower electronic states (133 atoms): 3,829 s on 16 vCPUs (AMD EPYC).", "search for a molecule's low forms with the learned potential OrbMol-v2 (5 atoms): 11 s on 8 vCPUs (AMD EPYC).", "r²SCAN+rVV10 relaxation of a molecule in our DFT code, with the learned potential OrbMol-v2 choosing the steps (5 atoms): 16 s on 16 vCPUs (AMD EPYC).", "r²SCAN+rVV10 single point of a molecule in our DFT code, with a search for lower electronic states (5 atoms): 40 s on 8 vCPUs (AMD EPYC).", "rev-vdW-DF2 single point of a molecule in our DFT code, with a search for lower electronic states (5 atoms): 21 s on 8 vCPUs (AMD EPYC).", "RPBE single point of a molecule in our DFT code, with a search for lower electronic states (5 atoms): 13 s on 8 vCPUs (AMD EPYC).", "HSE06-D3(BJ) single point of a molecule in our DFT code, with a search for lower electronic states (5 atoms): 28 s on 8 vCPUs (AMD EPYC).", "ωB97M-V single point of a molecule in our DFT code, with a search for lower electronic states (5 atoms): 72 s on 8 vCPUs (AMD EPYC)."]}